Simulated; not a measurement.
{"formula": "HfNb3O6", "space_group": "R-3", "property": "electronic permittivity and Born charges", "method": {"name": "HSE06 perturbation theory, with the ions held, on the structure from r²SCAN", "program": "dft", "known_error": "In our tests of HSE06 on 19 crystals without moments, the electronic permittivity was typically 2% from the measured one, and at worst 35% too low."}, "notes": ["Those differ slightly, which adds to the error of any difference between the runs, and can by itself fail a check.", "The indices and the reflectance, at normal incidence, hold well below the gap and above the vibrations, and the polarisability is by Clausius and Mossotti's relation. A single permittivity is a mean over directions, and the single index and the reflectance follow from the mean electronic permittivity. The principal indices are listed lowest first, and the birefringence is their spread.", "Tensors have x along a and y in the plane of a and b, and a Born tensor is that of the atom at its site's listed position, with a row for each direction of the field. An element's sites are numbered in the structure's order.", "The structure's stability wasn't tested in HSE06.", "The values leave out spin–orbit coupling.", "The remaining notes are on the crystal's structure and ground state.", "The gap in r²SCAN is typically 20 to 30% too narrow, by our tests."], "caution": "Some of these results are doubtful; see the notes after them.", "values": {"electronic_permittivity": 5.66, "refractive_index": 2.38, "principal_refractive_indices": [2.36, 2.36, 2.415], "birefringence": 0.055, "reflectance_below_the_gap": 0.167, "electronic_polarisability_Å3_per_formula_unit": 20.3, "electronic_permittivity_tensor": [[5.57, 0, 0], [0, 5.57, 0], [0, 0, 5.83]], "born_charges_e": [{"site": "Hf", "mean": 5.86, "tensor": [[6.3, 0.09, 0], [-0.09, 6.3, 0], [0, 0, 5.0]]}, {"site": "Nb", "mean": 2.91, "tensor": [[2.06, 0.23, -0.44], [0.32, 3.54, -0.15], [-0.54, -0.44, 3.14]]}, {"site": "O1", "mean": -2.4, "tensor": [[-2.31, 0.92, 1.08], [0.81, -1.54, -0.6], [1.05, -0.5, -3.35]]}, {"site": "O2", "mean": -2.47, "tensor": [[-4.01, -1.69, -0.77], [-1.62, -1.93, -0.64], [-0.87, -0.87, -1.46]]}]}, "structure": {"cell": {"a": 8.152, "c": 14.552}, "sites": [["Hf", "6c", 0, 0, 0.2246], ["Nb", "18f", 0.0212, 0.2101, 0.4226], ["O", "18f", 0.0223, 0.2041, 0.6726], ["O", "18f", 0.0818, 0.5043, 0.8306]], "relaxed_in": "r²SCAN", "starting_structure": "a guess, made by putting other elements into another crystal's structure, and relaxing or resizing it with learned potentials"}, "ground_state": {"method": "r²SCAN", "program": "dft", "energy_above_hull_meV_per_atom": 0, "magnetic_order": "none"}, "notes_on_the_results": {"notes": ["The field's k-mesh was a little too coarse. So HSE06's response is corrected by two thirds of the change that r²SCAN shows from that mesh to a converged one, since HSE06's electronic permittivity changed by about that share in our tests. Uncorrected, the mean electronic permittivity is 5.63.", "Where the gap without exact exchange is narrow or closed, as it is here, HSE06's electronic permittivity can be far off."]}, "run_times": {"this_property": ["HSE06 single point (20 atoms, 32 k-points): 26 s on 16 vCPUs (AMD EPYC).", "HSE06 DFPT permittivity and Born charges with their ground state (20 atoms, 32 k-points): 10 min on 32 vCPUs (AMD EPYC).", "r²SCAN DFPT permittivity and Born charges with their ground state (20 atoms, 32 k-points): 1.8 min on 16 vCPUs (AMD EPYC).", "r²SCAN DFPT permittivity and Born charges with their ground state (20 atoms, 80 k-points, 80-point k-mesh for the density and further k-points of its own for the field's response): 38 s on 16 vCPUs (AMD EPYC).", "Together these used 6.3 vCPU-hours."]}}